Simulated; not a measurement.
{"formula": "MgSnN2", "space_group": "Pna2_1", "property": "effective masses", "method": {"name": "r²SCAN without spin–orbit coupling or phonons, as the bare bands' conductivity masses, averaged over each edge's carriers at 300 K", "program": "The DFT code and BoltzTraP2 26.3.1", "known_error": "In our tests against HSE06 with spin–orbit coupling, r²SCAN's mean masses were 8% off for the electrons of 12 semiconductors and 13% off for the holes of nine, which were mostly too light."}, "notes": ["A carrier's mass is the harmonic mean over directions.", "The distance to the next band is the least at one k-point, among the states within 0.1 eV of the edge.", "The remaining notes are on the crystal's structure and ground state.", "The gap in r²SCAN is typically 20 to 30% too narrow, by our tests."], "structure": {"cell": {"a": 5.913, "b": 6.878, "c": 5.477}, "sites": [["Mg", "4a", 0.0831, 0.1245, 0], ["Sn", "4a", 0.0834, 0.6257, 0.0029], ["N", "4a", 0.0788, 0.622, 0.3821], ["N", "4a", 0.0852, 0.1276, 0.3844]], "relaxed_in": "r²SCAN", "starting_structure": "a calculated one from the Materials Project"}, "values": {"electron_mass_mₑ": 0.19, "electron_masses_by_direction_mₑ": {"along c": 0.18, "along a": 0.2, "along b": 0.2}, "electron_density_of_states_mass_mₑ": 0.19, "effective_density_of_conduction_states_at_300_K_per_cm3": 2e+18, "conduction_bottom_at": "Γ", "distance_to_the_next_conduction_band_eV": 2.45, "hole_mass_mₑ": 1.1, "hole_masses_by_direction_mₑ": {"along c": 0.5, "along a": 2.9, "along b": 3.0}, "hole_density_of_states_mass_mₑ": 1.6, "effective_density_of_valence_states_at_300_K_per_cm3": 5.3e+19, "valence_top_at": "Γ", "distance_to_the_next_valence_band_eV": 0.02}, "ground_state": {"method": "r²SCAN", "program": "dft", "energy_above_hull_meV_per_atom": 0, "magnetic_order": "none"}, "run_times": {"this_property": ["r²SCAN single point with band energies (16 atoms, 48 k-points, bands at 54 k-points): 21 s on 4 vCPUs (AMD EPYC).", "r²SCAN single point with band energies, 5 runs (16 atoms, 48 k-points): from 13 s (bands at 148 k-points) to 26 s (bands at 320 k-points) on 16 vCPUs, summing to 99 s.", "BoltzTraP2, band interpolation and Boltzmann transport (16 atoms, 5 bands, 442 irreducible k-points): 16 s on 4 vCPUs (AMD EPYC).", "Together these used 29 vCPU-minutes."]}}